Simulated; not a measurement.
{"formula": "Ti3Al", "space_group": "Pm-3n", "property": "a calculation that gave no result", "of": {"calculation": "magnetocrystalline anisotropy", "settings": {"functional": "r2SCAN", "self-consistent": false}}, "method": {"name": "magnetocrystalline anisotropy, for the crystal as relaxed in r²SCAN", "program": "dft"}, "notes": ["The remaining notes are on the crystal's structure and ground state.", "r²SCAN can give a metal moments that are too large, or that the real one lacks, and can choose the wrong order."], "caution": "The crystal's structure or ground state is in some doubt; see the notes after the results.", "structure": {"cell": {"a": 5.123}, "sites": [["Ti", "6c", 0.25, 0, 0.5], ["Al", "2a", 0, 0, 0]], "relaxed_in": "r²SCAN", "starting_structure": "a calculated one from the Alexandria database"}, "ground_state": {"method": "r²SCAN", "program": "dft", "energy_above_hull_meV_per_atom": 66, "magnetic_order": "ferromagnetic", "kind_of_order_is_decided_in_this_method": false}, "notes_on_the_results": {"notes": ["No orbital moments are given, since the spins' response to spin–orbit coupling could not be solved. By its cubic symmetry the crystal has no anisotropy of second order.", "The remaining notes are on the crystal's structure and ground state.", "The crystal lies 66 meV per atom above another structure of this formula, one from the Materials Project in space group P6_3/mmc.", "The magnetic order is undecided, since the runs disagree on how the lowest states rank.", "In its magnetic order, a distortion shifts atoms by up to 0.01 Å, which is averaged out in the structure that is given."]}, "run_times": {"this_calculation": ["r²SCAN single point with force-theorem magnetic anisotropy, stopped by an error (16 atoms, 200 k-points, spin-polarised): 53 s on 16 vCPUs (AMD EPYC)."]}}